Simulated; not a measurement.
{"formula": "SrLa2O4", "space_group": "Fd-3m", "property": "point defect", "of": {"defect": "N on O's site"}, "method": {"name": "r²SCAN supercell at one k-point, searched from several starting structures in PBEsol, corrected for its size, and set against HSE06's band edges", "program": "VASP 6.6.1, with our DFT code for the band edges and the permittivity, and pydefect 0.10.1 for the correction", "known_error": "Twenty-four acceptors' levels were 0.26 eV from measured ones on average, and mostly too deep; formation energies were 0.5 eV off for Schottky and Frenkel pairs, nearly all in halides, and a like calculation of neutral oxygen vacancies was 0.8 eV off."}, "notes": ["The remaining notes are on the crystal's structure and ground state.", "The gap in r²SCAN is typically 20 to 30% too narrow, by our tests."], "caution": "Some of these results are doubtful; see the notes after them.", "values": {"stable_charges": null, "transition_levels": null, "formation_energy_with_fermi_level_at_valence_band_top_eV": null, "formation_energy_with_fermi_level_in_mid_gap_eV": null}, "structure": {"origin_choice": 2, "cell": {"a": 10.321}, "sites": [["Sr", "8a", 0.125, 0.125, 0.125], ["La", "16d", 0.5, 0.5, 0.5], ["O", "32e", 0.264, 0.264, 0.264]], "relaxed_in": "r²SCAN", "starting_structure": "a calculated one from the Materials Project"}, "ground_state": {"method": "r²SCAN", "program": "our DFT code", "energy_above_hull_meV_per_atom": 72, "magnetic_order": "none"}, "notes_on_the_results": {"notes": ["Charges from +3 to −1 were calculated, in a supercell of 56 atoms whose images lie 10.3 Å apart. There, at one mean-value k-point, away from Γ, VASP relaxed 20 defect structures with PBEsol, and then, with r²SCAN, the best at each charge that the defect held. A relaxation stops, often at its first step in the second functional, once it is predicted to gain under 4 meV more in the first or 8 meV in the second, and that gain is counted. One that runs out of steps may have up to 50 meV left. The size correction (after Kumagai and Oba) uses a static permittivity of 16.8.", "The band edges are HSE06's, by our DFT code, 5.1 eV apart. Aligned by the mean electrostatic potential, HSE06's valence-band top lies 0.67 eV below r²SCAN's, and its conduction-band bottom 0.19 eV above r²SCAN's, whose gap is 4.28 eV with the supercell's settings. Unless it is said below, a deep level stays put while those edges move, so its depth changes by that edge's shift.", "The defect's levels aren't settled, since at a charge of +2 a run didn't finish or didn't settle.", "The study goes on without counting those runs of the defect, so none of the numbers below is settled. That leaves no calculated state at a charge of +2, though one there may be stable. It may lie far lower, so any formation energy below may be far too high, and any charge beyond those that were calculated is a guess. As the Fermi level rises through the gap, the defect's charge goes from +3 to +1, then 0, then −1. (+3/+1) isn't settled: at a charge of +2, a state that holds its electron may be missing. Whatever that state's energy, the charges +3 and +1 cross 1.37 eV above the valence-band top and 3.77 eV below the conduction-band bottom. The charge of +1 may not be stable at all, since the state at a charge of +2 may lie lower. (+1/0) lies 1.50 eV above the valence-band top and 3.64 eV below the conduction-band bottom. (0/−1) lies 2.35 eV above the valence-band top and 2.79 eV below the conduction-band bottom. A missing state could only deepen the acceptor level.", "At a charge of −1, it has 3 La at 2.38 Å and 1 Sr at 2.50 Å, where O had 3 La at 2.44 Å and 1 Sr at 2.48 Å. At a charge of 0, with one unpaired electron and 78% of the atoms' spin on one N, it has 3 La at 2.37 to 2.57 Å and 1 Sr at 2.58 Å, where O had 3 La at 2.44 Å and 1 Sr at 2.48 Å. At a charge of +1, with two unpaired electrons and 83% of the atoms' spin on one N, it has 1 Sr at 2.64 Å and 3 La at 2.72 Å, where O had 3 La at 2.44 Å and 1 Sr at 2.48 Å, and lies 0.3 Å off the site. At a charge of +3, it has 2 O at 1.43 to 1.53 Å and 2 La at 2.41 to 2.58 Å, where O had 3 La at 2.44 Å and 1 Sr at 2.48 Å (of which 1 Sr is now 4.17 Å away and 1 La is now 4.39 Å away), and lies 2.2 Å off the site, and one La atom has moved 0.7 Å away from the defect's site.", "Formation energy, not settled: 1.39 eV with the Fermi level in mid-gap (−2.64 eV at the valence-band top and −1.19 eV at the conduction-band bottom), under the conditions of growth that favour the defect most, with chemical potentials, counted from the elements at 0 K, of −1.03 eV for N and −4.78 eV for O, in equilibrium with N₂ gas at 1000 K and 1 bar, solid La₂O₃ from the Materials Project and solid LaN from our own calculations. Where the energy is below zero, the defect would form until it had moved the Fermi level. These energies put the crystal 72 meV per atom above its competing phases of other formulas, so it is taken as level with them, which narrows the chemical potentials' range or fixes them.", "At a charge of 0 the defect can capture an electron from the conduction-band bottom, which frees 2.79 eV. Its luminescence isn't settled, since its levels aren't, so these numbers are only for information. The atoms then move, by 3.0 amu^½ Å in mass-weighted distance, and give 1.00 eV to phonons, so the emission peaks at 1.79 eV. Of that relaxation, 0.41 eV is the correction for the cell's size, mostly for the ions' polarisation beyond it. The motion and its forces are only those within the cell. By the forces that set off that motion, the phonons' mean energy is 41 meV, and so the Huang–Rhys factor is 24. That makes the band 0.48 eV wide at half its height in the cold, and 0.59 eV at 300 K. The two states' parabolas cross 0.81 eV up, which is the classical barrier to capture without light. Any error in HSE06's gap passes into these energies.", "Much of the conduction-band bottom lies on La, whose 4f levels r²SCAN misplaces, so the defect's levels are less sure than usual.", "These further numbers aren't settled. With a calculated band mass of 0.51 free-electron masses, a hydrogen-like model would bind the electron at a charge of +2 by roughly 0.22 eV.", "No charge more positive than +3 was calculated, though it may reach one, so a level may be missing, and the formation energy too high. Each charge's spin was chosen at a k-point that splits degenerate levels, and in PBEsol unless another came close there, so a higher one may be the true one. At a charge of +3 it has moved so far that it is really an interstitial beside a vacancy. Only the nearest neighbours are listed, so longer bonds may be left out.", "The remaining notes are on the crystal's structure and ground state.", "Another structure of this formula, one from the Materials Project in space group Pnma, lies 30 meV per atom below the crystal."]}, "run_times": {"this_property": ["Our DFT code, r²SCAN single point (14 atoms, 4×4×4 k-mesh): 8 s on 4 vCPUs (AMD EPYC).", "Our DFT code, HSE06 single point with band energies (14 atoms, 3×3×3 k-mesh, bands at 2 k-points): 36 s on 16 vCPUs (AMD EPYC).", "Our DFT code, r²SCAN single point with band energies (14 atoms, 4×4×4 k-mesh, bands at 4 k-points): 10 s on 4 vCPUs (AMD EPYC).", "Our DFT code, r²SCAN DFPT Γ-point phonons, permittivity and Born charges with their ground state (14 atoms, 4×4×4 k-mesh, further k-points of its own for the field's response): 31 s on 16 vCPUs (AMD EPYC).", "pydefect, finite-size charge corrections, 22 runs: 2 to 3 s each on 4 vCPUs (AMD EPYC), summing to 59 s.", "Its runs, timed or not, include those on the perfect crystal, and any on an element, but not those behind its hull of competing phases."]}}